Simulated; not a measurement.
{"material": "amorphous Sb₃₅Ge₁₃Se₂₇Te₂₅", "nominal_atomic_percent": {"Ge": 13.0, "Sb": 35.0, "Se": 27.0, "Te": 25.0}, "how_its_cells_were_made": "A learned potential (a NEP) cooled 6 melts of about 100 atoms (starting temperature 1200 K) at 0.7 to 2.1 K/ps, under 0.3 GPa, and another, PET-MAD, annealed them. VASP, in r²SCAN+rVV10 without spin, then relaxed each glass's atoms and volume at 0 K. The melts were cooled under a load, which was chosen to bring six trial glasses near their measured densities. So fast a quench leaves more disorder than a real glass has, and the composition may really crystallise or unmix.", "cell": "Number 4 of 6. One cell's values scatter about the glass's.", "atoms_in_the_cell": {"Ge": 13, "Sb": 36, "Se": 28, "Te": 26}, "structure": {"method": "A learned potential's quench, last relaxed in r²SCAN+rVV10 by our DFT code.", "cubic_cell_side_angstrom": 14.861, "positions_angstrom": {"Ge": [[0.81, 4.24, 13.59], [13.55, 14.63, 1.21], [7.45, 5.55, 14.46], [1.2, 2.14, 11.86], [6.48, 3.55, 4.49], [14.07, 10.79, 2.4], [1.21, 9.88, 3.47], [14.62, 7.55, 5.43], [9.3, 2.31, 13.84], [10.33, 0.55, 9.06], [5.51, 8.53, 0.6], [6.52, 1.44, 7.73], [6.43, 6.58, 6.69]], "Sb": [[9.11, 12.17, 7.06], [2.41, 13.4, 1.45], [3.08, 2.49, 8.48], [2.51, 0.83, 3.78], [9.11, 9.3, 13.92], [5.39, 12.13, 14.62], [12.46, 13.94, 11.57], [5.79, 10.28, 9.2], [8.29, 7.2, 2.93], [9.72, 8.04, 7.31], [3.14, 6.05, 4.39], [10.47, 10.54, 3.81], [11.84, 4.83, 8.64], [14.01, 1.62, 6.52], [9.92, 2.31, 5.65], [12.14, 2.45, 14.39], [6.23, 11.77, 3.84], [2.34, 14.81, 7.42], [12.89, 11.94, 4.49], [11.37, 3.62, 2.14], [3.12, 7.29, 13.97], [8.04, 13.21, 14.24], [5.67, 2.02, 0.01], [2.86, 8.8, 7.18], [3.52, 13.43, 9.75], [6.85, 6.45, 10.26], [10.73, 8.15, 11.67], [6.41, 13.01, 10.08], [13.55, 10.47, 9.3], [13.18, 14.74, 3.85], [0.14, 1.9, 0.52], [2.1, 11.76, 11.76], [6.48, 3.66, 11.17], [12.84, 8.75, 1.18], [14.65, 7.43, 12.06], [0.28, 2.33, 9.28]], "Se": [[3.44, 13.73, 13.84], [10.13, 13.33, 10.13], [6.66, 13.83, 7.62], [0.14, 0.28, 12.84], [5.03, 4.51, 6.13], [7.93, 2.86, 0.94], [13.59, 5.51, 13.59], [12.18, 7.33, 8.14], [4.11, 14.57, 5.5], [0.99, 8.82, 13.97], [6.74, 7.85, 13.36], [5.06, 4.13, 13.32], [6.0, 6.47, 1.96], [0.81, 10.04, 5.88], [11.5, 14.81, 14.84], [8.26, 5.54, 8.3], [10.48, 1.36, 3.28], [8.57, 11.46, 12.41], [8.62, 2.17, 8.87], [11.05, 0.13, 6.79], [8.49, 4.86, 4.41], [0.95, 7.53, 3.13], [0.78, 13.7, 4.26], [4.83, 6.92, 8.65], [11.05, 10.31, 6.55], [1.68, 6.16, 6.54], [7.27, 1.4, 5.27], [3.88, 11.27, 7.72]], "Te": [[3.32, 10.76, 2.23], [7.5, 10.22, 1.72], [2.19, 5.83, 11.63], [5.61, 13.98, 2.1], [14.2, 13.23, 9.4], [9.87, 6.53, 0.65], [12.6, 10.26, 11.98], [14.55, 5.06, 9.35], [11.91, 7.95, 3.72], [11.92, 1.73, 10.76], [4.46, 10.35, 12.1], [7.29, 10.03, 6.59], [8.74, 13.1, 4.36], [4.53, 8.46, 4.86], [12.62, 4.03, 5.95], [1.27, 9.55, 9.97], [2.33, 5.15, 0.73], [9.0, 4.51, 12.24], [3.69, 1.16, 11.12], [11.13, 10.96, 0.69], [1.59, 2.84, 5.64], [14.1, 3.65, 2.73], [9.11, 9.39, 9.74], [7.53, 0.67, 12.6], [14.71, 12.36, 0.37], [4.71, 3.12, 2.65]]}}, "density": {"method": "The volume that VASP's r²SCAN+rVV10 gave after the learned potential's quench.", "known_error": "It was about 4% under the measured density in 32 chalcogenide glasses and films.", "g_per_cm3": 5.49}, "thermal_conductivity": {"method": "Calculated by the harmonic theory of Allen and Feldman, in r²SCAN+rVV10 without spin, by our plane-wave PAW DFT code. That relaxed the cell's atoms again at its volume, to 0.003 eV/Å, and found its force constants by perturbation theory, at 300 eV and Γ. They were interpolated to 4×4×4 wavevectors. The long-ranged forces of the Born charges are left out in this cell, and the levels there are smeared by 0.05 eV. A mode's diffusivity sums its couplings to the others by the heat flux, and we gave that sum's delta function a Gaussian's standard deviation of 0.31 meV, which is four spacings of the lower half of the modes. The modes have Bose–Einstein statistics, and the structure is frozen at every temperature. Anharmonicity, the long free paths of sound waves, any electrons' heat and a film's interfaces are left out.", "known_error": "It usually reads low, and it failed its check on changes. For about 35 chalcogenide glasses and films at room temperature, it gave a median of about 0.75 of the measured value, and 0.6 to 1.15 for eight in ten. Most bulk selenides read about 0.7, as did Ge₂Sb₂Te₅, the best-measured film, while one laboratory's films and two Te-rich glasses mostly read high. It followed the changes among bulk Ge–Ga–Se glasses, but among like tellurides it did worse than assuming none. Other temperatures are unchecked, and many such glasses soften or crystallise below 600 K.", "at_300_k_w_per_m_k": 0.156, "along_x_y_and_z_at_300_k_w_per_m_k": [0.153, 0.155, 0.16], "by_temperature_w_per_m_k": {"100 K": 0.144, "150 K": 0.151, "200 K": 0.154, "250 K": 0.155, "300 K": 0.156, "400 K": 0.157, "500 K": 0.157, "600 K": 0.157}, "notes_on_the_results": {"cautions": ["Its response to a field was very uneven, or off by over 10% by the program's estimate, so it was run again without the field."]}}, "notes_on_the_results": {"remarks": ["1 of the 6 melts showed Bragg peaks at first, and ended amorphous only when cooled again, faster."]}, "run_times": ["r²SCAN+rVV10 relaxation, perturbation theory with a field and Allen–Feldman sums in our DFT code (103 atoms): 3,243 s on 16 vCPUs (AMD EPYC).", "r²SCAN+rVV10 relaxation, perturbation theory and Allen–Feldman sums in our DFT code (103 atoms): 3,802 s on 16 vCPUs (AMD EPYC)."]}